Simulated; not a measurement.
{"formula": "RuSb2", "space_group": "Pnnm", "property": "each d shell's own U and V, and the gap and moments with them", "method": {"name": "linear response for U and V in r²SCAN, starting from the crystal as relaxed in r²SCAN", "program": "dft", "settings": {"element": "Ru"}, "run_in": "r²SCAN+U+V", "as_run": ["The DFT code calculated U and V by linear response in r²SCAN, without spin and with no atom moved, and repeated that until they were self-consistent."], "by_quantity": ["band gap: r²SCAN with its own U and V"], "in_general": "U, the repulsion within a d shell, and V, that with the ligands' p shells, come from their occupations' response to shifted levels, self-consistently in r²SCAN, on the ground state's structure and magnetic order. A U belongs to its functional and orbitals, here the 2+ ions'. Gaps missed measured ones by 0.4 eV on average in chlorides, bromides and chalcogenides, and 1 in oxides. MnF₂'s is over 3 eV too narrow. The DFT code calculates the states, their responses and each U and V. Our own scripts take means, gaps and orbitals' shares from its outputs, and the middle of any V that it gives only as a range.", "caveats": ["U and V are calculated, but the orbitals on which they act were chosen here partly for giving gaps nearer to some measured ones, perhaps including this crystal's."]}, "notes": ["The DFT code calculated U and V by linear response in r²SCAN, without spin and with no atom moved, and repeated that until they were self-consistent."], "structure": {"cell": {"a": 5.979, "b": 6.714, "c": 3.214}, "sites": [["Ru", "2a", 0, 0, 0], ["Sb", "4g", 0.1825, 0.3588, 0]], "relaxed_in": "r²SCAN", "starting_structure": "a measured one from the Crystallography Open Database"}, "values": {"mean_U_by_linear_response_in_r²SCAN_in_eV": 5.17, "mean_V_to_the_ligands_by_linear_response_in_r²SCAN_in_eV": 0.37, "band_gap_by_r²SCAN+U+V_in_eV": 0.47, "band_gap_by_r²SCAN+U_with_its_own_U_and_no_V_in_eV": 0.42, "largest_moment_of_an_atom_by_r²SCAN+U+V_in_μB": 0}, "notes_on_the_results": {"notes": ["U: Ru 5.17 eV. V: Ru–Sb 0.42 eV at 2.64 Å and 0.35 eV at 2.66 Å.", "Raising the d levels of one Ru atom drives electrons out of its shell at 0.645 per eV with the potential held, and at 0.156 once the other electrons have responded. U is roughly the difference of those two rates' reciprocals.", "Occupations of the natural d orbitals, out of 1: Ru, 7.23 electrons, 0.92, 0.90, 0.70, 0.63, 0.47 of each spin.", "Band gap: U and V give 0.47 eV, the same U alone gives 0.42 eV, and plain r²SCAN gives 0.12 eV.", "Within 0.3 eV of the k-mesh's band edges, the valence band is 91% Sb p and 3% Ru d, and the conduction band 64% Ru d and 31% Sb p. Here d is counted on the 2+ ions' orbitals."]}, "run_times": {"this_calculation": ["r²SCAN+U+V self-consistent Hubbard parameters by DFPT with ground states and bands (6 atoms, 16 k-points, 4-point q-mesh): 1.7 min on 4 vCPUs (AMD EPYC)."]}}